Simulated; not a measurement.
{"formula": "RbBe2PH2", "space_group": "Cmcm", "property": "relaxed structure and formation energy", "method": {"name": "r²SCAN", "program": "dft", "known_error": "On compounds other than oxides and halides in our tests, it missed measured formation enthalpies by 0.06 eV per atom and volumes by 1.6% on average. Its competing phases and elements may have used any of our builds. Put on one zero, their energies agreed within 0.13 meV per atom in nine of ten, but about one magnetic run in fifty ended in another state."}, "notes": ["A learned potential took the relaxation's first steps, and DFT finished it. No distortion of lower symmetry was looked for, except any that an order of spins or orbitals brings, so the crystal may be unstable against one.", "The hull is built from a list of measured and predicted phases of these elements, in the same method. Most of those were relaxed by a learned potential and then loosely by DFT, which in a few left the potential's cell as it was.", "The formation energy leaves out zero-point energy, which matters with so much hydrogen.", "The formation energy is relative to bcc Rb, hcp Be, black P (measured enthalpies usually start from red P or else from white P, which lies higher) and H₂ molecules.", "Our list of phases has no other structure of this formula, so none was compared.", "The gap in r²SCAN is typically 20 to 30% too narrow, by our tests."], "values": {"formation_energy_eV_per_atom": -0.434, "energy_above_hull_meV_per_atom": 0, "cohesive_energy_eV_per_atom": 3.17, "band_gap_eV": 2.86, "gap_is_direct": false, "least_direct_gap_eV": 2.97, "density_g_per_cm3": 2.33, "volume_Å3_per_atom": 16.22, "magnetic_order": "none", "dimensions_of_bonding": 3, "is_polar": false, "nearest_neighbours_Å": {"Be–H": 1.52, "Be–P": 2.16, "Rb–H": 3.13}, "neighbours": {"Rb": "6 H (4 at 3.13 and 2 at 3.16 Å), 4 P (2 at 3.38 and 2 at 3.63 Å) and 4 Be at 3.45 Å", "Be": "2 H at 1.52 Å (108° apart) and 2 P at 2.16 Å (P–Be–P 116°) [BeH₂P₂ tetrahedron, angles 102 to 116°]", "P": "4 Be at 2.16 Å and 4 Rb (2 at 3.38 and 2 at 3.63 Å)", "H": "2 Be at 1.52 Å (92° apart) and 3 Rb (2 at 3.13 and 1 at 3.16 Å)"}, "shortest_distances_of_other_pairs_Å": {"Be–Be": 2.18}, "lowest_mixture_of_other_formulas": [{"formula": "RbBeH3", "space_group": "P2_1/c", "share_of_atoms": 0.556, "formation_energy_eV_per_atom": -0.318, "structure_is_by_analogy": true}, {"formula": "RbBe4P3", "space_group": "P4/mmm", "share_of_atoms": 0.444, "formation_energy_eV_per_atom": -0.469, "structure_is_by_analogy": true}], "energy_above_that_mixture_meV_per_atom": -49}, "structure": {"cell": {"a": 7.124, "b": 12.525, "c": 4.364}, "sites": [["Rb", "4c", 0, 0.1759, 0.25], ["Be", "8e", 0.3395, 0, 0], ["P", "4c", 0, 0.6181, 0.25], ["H", "8g", 0.214, 0.9551, 0.25]], "relaxed_in": "r²SCAN", "before_relaxation": {"source": "a calculated one from the Alexandria database", "space_group": "Cmcm", "cell": {"a": 7.157, "b": 12.599, "c": 4.36}, "sites": [["Rb", "4c", 0, 0.1769, 0.25], ["Be", "8e", 0.3407, 0, 0], ["P", "4c", 0, 0.6183, 0.25], ["H", "8g", 0.2153, 0.9548, 0.25]]}}, "notes_on_the_results": {"notes": ["Through its 2 P and 2 H, Be shares edges with 3 Be, and corners with 2 Be (Be–P–Be 94°). That count leaves out Rb.", "The relaxed crystal is itself among the listed phases, one from Alexandria.", "No moments survive from a start with parallel spins.", "The band gap is indirect, from Γ to the zone-boundary point k = (0, 1, 0). The least direct gap lies at the zone-boundary point k = (0, 1, 0). Here k is in the reciprocal axes of the conventional cell."]}, "run_times": {"relaxation_and_ground_state": ["The learned potential PET-MAD, first guess at the structure, which DFT may not use (12 atoms): 12 s on 4 vCPUs (Intel Xeon).", "r²SCAN single point, 2 runs (12 atoms): 11 s (192 k-points) and 13 s (48 k-points, spin-polarised) on 4 vCPUs (AMD EPYC).", "r²SCAN relaxation (12 atoms, 48 k-points, 7 steps): 17 s on 4 vCPUs (AMD EPYC).", "r²SCAN single point with band energies, 2 runs (12 atoms, 48 k-points): 8 s (bands at 8 k-points) and 12 s (bands at 72 k-points) on 4 vCPUs (AMD EPYC).", "Together these used 4.9 vCPU-minutes."]}}